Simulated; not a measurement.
{"formula": "GaVF6", "space_group": "R-3", "property": "infrared spectrum", "method": {"name": "r²SCAN+U (U = 1 eV on V), from the harmonic vibrations at Γ and the Born charges, with those charges from Berry phases, and with the electronic permittivity in HSE06", "program": "dft", "known_error": "In our tests of r²SCAN on 200 measured infrared and Raman lines of 41 crystals, half of the frequencies were within 1.6% and nine in ten within 7%, soft ones worst, but no intensity was compared with a measurement; none of those tests was on a magnet."}, "notes": ["In our tests HSE06's electronic permittivity was 5% below the measured one in MnO, and 7 to 25% below PBEsol+U's in four oxides.", "By symmetry, the optical modes are 3Ag + 3Eg, seen in Raman spectra alone; and 4Au + 4Eu, seen in infrared spectra alone.", "Only a few kinds of bond are examined in naming a mode's motion, so it may also stretch others.", "The lines are at their harmonic, transverse frequencies. Stability away from Γ wasn't calculated. Intensities are areas, averaged over directions and for a mole of the formula as it's written. A relative one has the largest as 100, and is null where symmetry forbids the line. Brackets give the direction of the field that is absorbed. Only the main shares of the kinetic energy are given.", "The remaining notes are on the crystal's structure and ground state.", "In our tests on five chlorides and bromides, the gap in r²SCAN with a U was up to 1.5 eV too narrow. We have tested no fluoride, whose gap may be several eV too narrow.", "r²SCAN+U can choose the wrong magnetic order, or give one to a crystal that really has none."], "caution": "The crystal's structure or ground state is in some doubt; see the notes after the results.", "structure": {"cell": {"a": 5.007, "c": 13.29}, "sites": [["Ga", "3a", 0, 0, 0], ["V", "3b", 0, 0, 0.5], ["F", "18f", 0.005, 0.3834, 0.7486]], "relaxed_in": "r²SCAN+U (U = 1 eV on V)", "starting_structure": "a calculated one from the Alexandria database"}, "values": {"infrared_active_lines": 8, "strongest_line_cm-1": 541, "its_intensity_km_per_mol": 1165, "total_intensity_km_per_mol": 2828, "highest_polar_longitudinal_frequency_cm-1": 686, "lines": [{"frequency_cm-1": 138, "symmetry": "Eg", "relative_intensity": null, "raman_active": true, "kinetic_energy": "F 100%"}, {"frequency_cm-1": 179, "symmetry": "Eu (⊥ c)", "relative_intensity": 8, "raman_active": false, "kinetic_energy": "F 95%"}, {"frequency_cm-1": 228, "symmetry": "Au (∥ c)", "relative_intensity": 26, "raman_active": false, "kinetic_energy": "F 66%, Ga 24%"}, {"frequency_cm-1": 232, "symmetry": "Ag", "relative_intensity": null, "raman_active": true, "kinetic_energy": "F 100%"}, {"frequency_cm-1": 232, "symmetry": "Au (∥ c)", "relative_intensity": 0, "raman_active": false, "kinetic_energy": "F 76%"}, {"frequency_cm-1": 245, "symmetry": "Eu (⊥ c)", "relative_intensity": 25, "raman_active": false, "kinetic_energy": "F 43%, Ga 36%, V 21%"}, {"frequency_cm-1": 291, "symmetry": "Ag", "relative_intensity": null, "raman_active": true, "kinetic_energy": "F 100%"}, {"frequency_cm-1": 321, "symmetry": "Eg", "relative_intensity": null, "raman_active": true, "kinetic_energy": "F 100%"}, {"frequency_cm-1": 382, "symmetry": "Eg", "relative_intensity": null, "raman_active": true, "kinetic_energy": "F 100%", "motion": "stretches Ga–F and V–F"}, {"frequency_cm-1": 399, "symmetry": "Au (∥ c)", "relative_intensity": 0, "raman_active": false, "kinetic_energy": "V 42%, Ga 32%, F 27%"}, {"frequency_cm-1": 401, "symmetry": "Eu (⊥ c)", "relative_intensity": 24, "raman_active": false, "kinetic_energy": "V 42%, F 30%, Ga 27%"}, {"frequency_cm-1": 529, "symmetry": "Au (∥ c)", "relative_intensity": 60, "raman_active": false, "kinetic_energy": "F 83%", "motion": "stretches V–F and Ga–F"}, {"frequency_cm-1": 541, "symmetry": "Eu (⊥ c)", "relative_intensity": 100, "raman_active": false, "kinetic_energy": "F 83%", "motion": "stretches V–F and Ga–F"}, {"frequency_cm-1": 651, "symmetry": "Ag", "relative_intensity": null, "raman_active": true, "kinetic_energy": "F 100%", "motion": "stretches Ga–F and V–F"}]}, "ground_state": {"method": "r²SCAN+U", "program": "dft", "energy_above_hull_meV_per_atom": 0, "magnetic_order": "ferromagnetic", "kind_of_order_is_decided_in_this_method": false}, "notes_on_the_results": {"notes": ["The Born charges, as means over directions and each element's atoms, are 3.42 for Ga, 3.47 for V and −1.15 for F. A line's dipole needn't follow from the mean Born charges, since their principal values run from −2.09 to −0.66 for F.", "The remaining notes are on the crystal's structure and ground state.", "The magnetic order is undecided, since the lowest states are too close to rank with confidence."]}, "run_times": {"this_property": ["r²SCAN+U finite-difference Γ-point phonons with their ground state (8 atoms, 162 k-points, spin-polarised): 60 s on 16 vCPUs (Intel Xeon).", "r²SCAN+U single point with Berry-phase polarisation (8 atoms, 6×6×6 k-mesh, spin-polarised): 10 s on 4 vCPUs (Intel Xeon).", "r²SCAN+U single point with Berry-phase polarisation, 8 runs (8 atoms, 6×6×6 k-mesh, spin-polarised): 9 to 22 s each on 16 vCPUs, summing to 2.1 min.", "HSE06 single point (8 atoms, 4×4×4 k-mesh, spin-polarised): 65 s on 16 vCPUs (Intel Xeon).", "HSE06 DFPT permittivity and Born charges with their ground state (8 atoms, 4×4×4 k-mesh, further k-points of its own for the field's response, spin-polarised): 2.9 min on 16 vCPUs (Intel Xeon).", "Together these used 1.9 vCPU-hours."]}}